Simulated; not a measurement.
{"formula": "Fe5Pt6Al", "space_group": "Cmmm", "property": "electric field gradients and quadrupole couplings", "method": {"name": "r²SCAN", "program": "dft", "known_error": "These runs use the DFT code's usual PAW data, as the ground state did."}, "notes": ["The gradients are for atoms at rest. Vzz is the tensor's principal value of largest size. A coupling is the size of eQVzz/h, for the isotope's tabulated quadrupole moment Q (Stone, IAEA, INDC(NDS)-0833, 2021). A site's number counts its element's sites in the structure's order.", "Spin–orbit coupling is left out, which can move the gradients at and beside Pt. In our tests it moved some heavy elements' by next to nothing, and Bi's in Bi₂Se₃ by over half.", "The gradients are those of the magnetic state, whose order, uneven filling of the orbitals or slight distortion can give a site a gradient or an asymmetry that the structure's symmetry forbids. Where it makes a site's atoms differ, the largest is given. An NQR line leaves out the hyperfine field of that order, which would split it.", "The remaining notes are on the crystal's structure and ground state.", "r²SCAN puts the magnetic metals Cr, Fe and Co too low in energy beside many of their compounds, so one that has been made can seem unstable, most of all where that element is among its competing phases.", "r²SCAN can give a metal moments that are too large, or that the real one lacks, and can choose the wrong order."], "caution": "Some of these results are doubtful; see the notes after them.", "structure": {"cell": {"a": 3.899, "b": 11.724, "c": 7.337}, "sites": [["Fe", "2a", 0, 0, 0], ["Fe", "4i", 0, 0.3369, 0], ["Fe", "4j", 0, 0.3238, 0.5], ["Pt", "4l", 0, 0.5, 0.264], ["Pt", "8n", 0, 0.1667, 0.246], ["Al", "2d", 0, 0, 0.5]], "relaxed_in": "r²SCAN", "starting_structure": "a calculated one from the Alexandria database"}, "values": {"sites": {"Fe1": {"Vzz_1e21_V_per_m2": -4.63, "asymmetry": 0.98}, "Fe2": {"Vzz_1e21_V_per_m2": -2.8, "asymmetry": 0.99}, "Fe3": {"Vzz_1e21_V_per_m2": 3.5, "asymmetry": 0.13}, "Pt1": {"Vzz_1e21_V_per_m2": 14.8, "asymmetry": 0.4, "Vzz_axis": "along c"}, "Pt2": {"Vzz_1e21_V_per_m2": 9.81, "asymmetry": 0.3, "Vzz_axis": "at 58° to its shortest bond (to Fe)"}, "Al": {"Vzz_1e21_V_per_m2": 1.11, "asymmetry": 0.04, "isotope": "27Al", "quadrupole_coupling_size_MHz": 3.94, "highest_NQR_line_MHz": 1.18}}}, "ground_state": {"method": "r²SCAN", "program": "dft", "energy_above_hull_meV_per_atom": 6, "magnetic_order": "ferromagnetic"}, "notes_on_the_results": {"notes": ["By Löwdin's projections in the DFT code, Pt1's d orbitals hold 9.06 electrons, and dxy + dx²−y² − (dxz + dyz)/2 − dz² is −0.04, with z along the axis of Vzz; Pt2's d orbitals hold 9.05 electrons, and dxy + dx²−y² − (dxz + dyz)/2 − dz² is −0.04, with z along the axis of Vzz. These counts move charge from anions to cations, so they compare only between sites with like neighbours, and to about 0.03 electron. A positive imbalance makes Vzz more positive, but uneven p orbitals, which aren't counted, often outweigh it.", "The gradient at Pt1 and Pt2 is what is left of large parts that cancel.", "At Fe1, Fe2, Fe3 and Al, a coarser mesh of k-points may change the gradient by up to a quarter, or by 0.04 × 10²¹ V/m² where it is small.", "We haven't compared a gradient at Pt1 and Pt2 with measurement, so the known error doesn't cover it.", "Where the asymmetry is near 1, Vzz's sign and axis say little."]}, "run_times": {"this_property": ["r²SCAN single point with electric field gradients (12 atoms, 1,152 k-points, spin-polarised): 63 s on 16 vCPUs (Intel Xeon).", "r²SCAN single point with electric field gradients on a coarser k-mesh as a check (12 atoms, 540 k-points, spin-polarised): 2.2 min on 4 vCPUs (Intel Xeon).", "r²SCAN single point (12 atoms, 540 k-points, spin-polarised): 66 s on 16 vCPUs (AMD EPYC).", "Together these used 43 vCPU-minutes."]}}